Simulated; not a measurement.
{"formula": "CeAgPa2O8", "space_group": "F222", "property": "refractive index and optical absorption", "method": {"name": "r²SCAN by independent particles, moved to HSE06's gap, without excitons, local fields, phonons or spin–orbit coupling", "program": "dft", "known_error": "We have no test on magnets, and in our tests on 54 other crystals with direct gaps over 1.2 eV, it missed the refractive index measured below the gap by 3% on average."}, "notes": ["The onsets share the error of HSE06's gap. We have no test on such magnets, and in our tests on 44 magnetic insulators of 3d metals HSE06 missed the measured gap by 0.7 eV on average.", "The remaining notes are on the crystal's structure and ground state.", "Few compounds of Pa have been made, so a missing competing phase is likelier than usual.", "r²SCAN can choose the wrong magnetic order, or give one to a crystal that really has none."], "caution": "Some of these results are doubtful; see the notes after them.", "values": {"refractive_index_at_long_wavelengths": 2.45, "electronic_permittivity": 6.01, "refractive_index_at_589_nm": 3.19, "refractive_index_at_589_nm_by_polarisation": {"along a": 4.18, "along b": 2.67, "along c": 2.74}, "birefringence_at_long_wavelengths": 0.229, "birefringence_at_589_nm": 1.63, "abbe_number": null, "onset_of_direct_absorption_at_1_per_μm_eV": 2.08, "onset_above_band_gap_eV": 0.22, "onset_of_direct_absorption_at_10_per_μm_eV": 2.09, "direct_absorption_at_589_nm_per_μm": 16, "efficiency_of_an_ideal_solar_cell_0.5_μm_thick_by_direct_absorption_percent": 12.6}, "structure": {"cell": {"a": 7.486, "b": 7.852, "c": 10.748}, "sites": [["Ag", "4a", 0, 0, 0], ["Ce", "4c", 0.25, 0.25, 0.25], ["Pa", "4b", 0, 0, 0.5], ["Pa", "4d", 0.25, 0.25, 0.75], ["O", "16k", 0.0029, 0.2129, 0.6321], ["O", "16k", 0.2328, 0.0065, 0.8737]], "relaxed_in": "r²SCAN", "starting_structure": "a calculated one from the Alexandria database"}, "ground_state": {"method": "r²SCAN", "program": "dft", "energy_above_hull_meV_per_atom": 19, "magnetic_order": "antiferromagnetic"}, "notes_on_the_results": {"notes": ["Every transition is moved up by 1.25 eV, which makes the least direct gap 2.08 eV, as in HSE06. The band gap in HSE06 is 1.87 eV, and without phonons nothing is absorbed between the two.", "The transition across r²SCAN's least direct gap is forbidden or nearly so: its Kane energy 2|p|²/m is under 0.01 eV. No transition at that point up to 3.0 eV higher has a mean Kane energy of 1 eV. But absorption is strong just above that gap, so the transition across the least direct gap doesn't describe the edge.", "Up to 9 eV, the mean ε₂, smoothed by 0.1 eV, has peaks of 2.1 at 2.1 eV, 3.6 at 3.3 eV, 4.4 at 4.3 eV and 5.7 at 5.9 eV.", "Light of 589 nm lies above the direct gap, so the index there is the real part of a complex one, which we haven't tested and which can change fast with the wavelength. The mean index rises by 0.0798 from 656 to 486 nm, for an Abbe number of 26.5, which doesn't count, since the crystal absorbs at or near those wavelengths.", "The mean indices, the absorption, its onsets and the efficiency are from n and k averaged over the three principal polarisations, whose permittivities are the eigenvalues of the complex tensor. The electronic permittivity is the mean of those eigenvalues in the static limit, and so needn't be the mean index squared. At 589 nm the three polarisations have indices of 2.62, 2.72 and 4.22, and coefficients 4πk/λ of 7.7, 5.0 and 35 per μm. The principal polarisations aren't all linear here, so their indices differ from those of linear ones, which give the birefringence. The calculated state has less symmetry than the space group, so the principal polarisations aren't those that the space group singles out, and this spectrum is that of one domain. Where the polarisations differ much, a real film or powder can be far from their mean, depending on its grains' size and orientation.", "Sunlight (AM1.5G) offers 17.8 mA/cm² above the band gap of 1.87 eV, of which a film 500 nm thick on a mirror, with no reflection at its front, absorbs 8.8 by direct transitions. With only the radiative loss of a perfect absorber with that gap, a film's efficiency would be 12.6%. That is as uncertain as the absorption near the edge.", "The shift exceeds the gap that it corrects, so the strength of the absorption near the edge is uncertain. Where that absorption is strong, the index is uncertain too, even at long wavelengths. In a magnet one shift for all transitions is crude, and those within an ion's own shell, which colour many such crystals, are missing. If p, d or f levels of Pa form a band edge, spin–orbit coupling mixes them, which can brighten a weak or forbidden transition, though not one that parity forbids. r²SCAN misplaces the f levels of Ce and Pa, so the transitions from or to them are unreliable.", "The order of its spins splits polarisations that the given structure makes alike, so the spread of the onsets is unsure, and the birefringence may owe something to that order.", "The remaining notes are on the crystal's structure and ground state.", "The crystal's relaxation began in space group I-4m2 with 12 atoms in the primitive cell, and didn't keep that symmetry.", "Without a U, the gap in r²SCAN of a compound with moments on an open d shell can be several times too narrow."]}, "run_times": {"this_property": ["HSE06 single point with band energies (24 atoms, 24 k-points, bands at 4 k-points, spin-polarised): 12 min on 16 vCPUs (Intel Xeon).", "r²SCAN single point with independent-particle optics, 2 runs (24 atoms, 126 k-points, spin-polarised): 3.5 min (1 k-point for the optics, 103 empty bands) and 72 min (142 empty bands, k·p interpolation between the k-points) on 16 vCPUs (Intel Xeon).", "Together these used 23 vCPU-hours."]}}